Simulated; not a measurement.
{"formula": "Ca2MnO4", "space_group": "I4_1/acd", "property": "lattice thermal conductivity", "of": {"temperature_K": 600}, "method": {"name": "the phonons' Boltzmann equation with three-phonon, four-phonon and isotope scattering but none by spins, and wave-like tunnelling between branches, on forces from r²SCAN+U", "program": "The DFT code, phono3py 4.13 and FourPhonon 1.3, with our own scripts for the force constants", "known_error": "In our tests near 300 K, some in PBEsol, crystals that were too anharmonic for this method or had imaginary modes came out at 0.3 to 4 times the measured value."}, "notes": ["The crystal is taken as perfectly ordered, and any mixing of its elements on one kind of site, as in a solid solution, would usually lower the conductivity, and greatly if their masses differ widely.", "The forces are those of the antiferromagnetic state that was calculated, at 0 K. Heat that the spins carry is left out, and so is their scattering of phonons. That scattering would lower the lattice's part, above all where the spins are disordered. In our test at 300 K, MnF₂, MnO and MnTe, and NiO and Fe₂O₃ with a U, came out at 0.7 to 1.4 times their measured conductivities, but Cr₂O₃ at 3.4 times.", "An element's sites are numbered in the order in which the structure lists them.", "Wavevectors q are in the reciprocal axes of the conventional cell.", "The remaining notes are on the crystal's structure and ground state.", "In our tests on oxides, the gap in r²SCAN with a U missed measured ones by 0.5 eV on average, and was about as often too wide as too narrow.", "r²SCAN+U can choose the wrong magnetic order, or give one to a crystal that really has none."], "caution": "Some of these results are doubtful; see the notes after them.", "structure": {"origin_choice": 2, "cell": {"a": 5.169, "c": 24.134}, "sites": [["Ca", "16d", 0, 0.25, 0.0507], ["Mn", "8a", 0, 0.25, 0.375], ["O", "16d", 0, 0.25, 0.2945], ["O", "16f", 0.2053, 0.4553, 0.125]], "relaxed_in": "r²SCAN+U (U = 1.7 eV on Mn)", "starting_structure": "a calculated one from the Materials Project"}, "values": {"conductivity_W_per_m_K": null}, "ground_state": {"method": "r²SCAN+U", "program": "dft", "energy_above_hull_meV_per_atom": 0, "magnetic_order": "antiferromagnetic"}, "notes_on_the_results": {"notes": ["The conductivity isn't settled, since at 600 K the calculated widths of its phonons are on average 8.5% of their frequencies, and we trust this perturbation theory only up to 8%. The fitted force constants give no imaginary phonon.", "The solution itself came to 2.25 W/(m K), as a mean over directions. That and the figures below may be far off, and count as no values. In our tests, crystals that were too anharmonic mostly came out at 0.4 to 0.9 times their measured conductivities, but CuI at 4 times. The force constants were fitted to the forces in 50 randomly displaced supercells, with Born charges found by perturbation theory with PBEsol+U, on the crystal as relaxed in that, with a U of 3.9 eV on Mn.", "By direction, the solution came to 2.42 W/(m K) in the plane of a and b, and 1.91 along c.", "The heat capacity is 3.35 MJ/(m³ K). In displacements as large as classical thermal motion's, the cubic forces are 19% of the harmonic ones. The strongest bonds set that figure, which says little of a loosely held atom. Over all the modes, most of which carry little heat, the phonons' widths are on average 8.5% of their frequencies. Four-phonon collisions make 25% of the scattering of those that carry the heat.", "Half of the heat is carried by phonons below 145 cm⁻¹, and nine tenths below 590, in a spectrum that reaches 837. Half is carried by free paths of over 1.4 nm, in modes that hold 2.3% of the heat capacity. Half is carried by phonons that are faster than 3.7 km/s, and half by those that live longer than 0.42 ps. These medians follow whichever modes still carry the heat, so more scattering can raise them.", "By frequency, in steps of 100 cm⁻¹ from zero, the shares of the heat are 41, 17, 6, 9, 13, 5 and 6%, with 4% above 700. By branch, counted from the lowest at each wavevector, the first 6 carry 12, 21, 6, 1, 3 and 1%, and the other 78 together 56%.", "These are the 8 modes with the largest shares of the heat on this mesh of 150 wavevectors, each with its number of equivalent wavevectors, its frequency, speed and lifetime, and their joint share: branch 2 at q = (1/5, 0, 0), ×4, 67 cm⁻¹, 4.6 km/s, 7.8 ps, 10.7%; branch 2 at q = (1/5, 0, 1/3), ×8, 69 cm⁻¹, 4.5 km/s, 2.2 ps, 5.0%; branch 3 at q = (0, 0, 1/3), ×2, 38 cm⁻¹, 8.1 km/s, 9.7 ps, 4.5%; branch 1 at q = (1/5, 0, 1/3), ×8, 57 cm⁻¹, 3.9 km/s, 1.6 ps, 2.9%; branch 1 at q = (1/5, 0, 0), ×4, 54 cm⁻¹, 4.0 km/s, 2.4 ps, 2.4%; branch 9 at q = (1/5, 0, 2/3), ×8, 125 cm⁻¹, 5.6 km/s, 0.79 ps, 2.0%; branch 1 at q = (0, 0, 1/3), ×2, 19 cm⁻¹, 4.1 km/s, 14 ps, 1.6%; branch 2 at q = (0, 0, 1/3), ×2, 19 cm⁻¹, 4.1 km/s, 14 ps, 1.6%. The modes nearest Γ also stand for the longer waves that the mesh misses, so their shares, and those of the lowest frequencies, depend on the mesh. The four-phonon rates are sampled at random, so the lifetime and share of a mode that is scattered mostly that way can be far off.", "It would be 27% higher without four-phonon scattering, the same with one isotope of each element, and 1% higher by relaxation times. Tunnelling between modes gives 43% of it, or 0.96 W/(m K), which is left out of the shares of the heat above. Our own correction for the longest sound waves, which phono3py's mesh samples poorly, gives 3% of the conductivity. In grains of 100 nm, whose walls scatter every phonon, it is 2.16 W/(m K), or 96% as much. Of the heat in those grains, tunnelling aside, half is carried below 175 cm⁻¹ and nine tenths below 628, and the lowest three branches carry 35%. With the bulk crystal's tunnelling, the conductivity within such a grain is 2.31 W/(m K) along a, 2.31 along b and 1.85 along c. Tunnelling isn't calculated again for the mean values without four-phonon scattering, with one isotope of each element and in grains, but is held at 0.96 W/(m K).", "By the fitted force constants, the lowest optical mode at Γ is 75 cm⁻¹, with 56% of its kinetic energy on Ca and 44% on O (23% on O1 and 21% on O2); and the lowest mode of the waves that double the cell, at the zone-boundary point q = (0, 0, 1), is 46 cm⁻¹, moving the atoms mostly perpendicular to c, with 45% of its kinetic energy on Ca, 43% on O (23% on O1 and 20% on O2) and 12% on Mn.", "At 600 K its phonons are strongly damped. Heat then also shifts their frequencies, which is left out, and can change the value by a third or more.", "A separate calculation of its harmonic spectrum, by frozen waves, found no imaginary mode at its own wavevectors."]}, "run_times": {"this_property": ["Drawing of randomly displaced supercells: 3 s on 4 vCPUs (AMD EPYC).", "r²SCAN+U single point, 54 runs (spin-polarised): from 57 s (84 atoms, 12 k-points) to 3.3 min (140 atoms, 2×2×2 k-mesh) on 16 vCPUs (AMD EPYC), summing to 87 min.", "PBEsol+U single point (28 atoms, 49 k-points, spin-polarised): 21 s on 4 vCPUs (AMD EPYC).", "PBEsol+U single point (28 atoms, 147 k-points, spin-polarised): 11 s on 16 vCPUs (AMD EPYC).", "PBEsol+U relaxation (28 atoms, 49 k-points, spin-polarised, 6 steps): 17 s on 16 vCPUs (AMD EPYC).", "PBEsol+U single point with band energies, 2 runs (28 atoms, 147 k-points, spin-polarised): 25 s (bands at 32 k-points) and 26 s (bands at 66 k-points) on 16 vCPUs (AMD EPYC).", "PBEsol+U DFPT permittivity and Born charges with their ground state (28 atoms, 72 k-points, 256-point k-mesh for the field's response in a reduced basis, spin-polarised): 9.2 min on 32 vCPUs (AMD EPYC).", "phono3py and FourPhonon, phonon Boltzmann transport with three-phonon scattering and randomly sampled four-phonon processes, after a fit of force constants to given forces (28 atoms, 150 three-phonon q-points): 4.3 min on 16 vCPUs (AMD EPYC).", "Together these used 30 vCPU-hours."]}}